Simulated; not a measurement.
{"formula": "BaIrIn", "space_group": "C2/m", "property": "electric field gradients and quadrupole couplings", "method": {"name": "r²SCAN", "program": "dft", "known_error": "These runs use's own PAW data, which differ from the ground state's."}, "notes": ["The gradients are for atoms at rest. Vzz is the tensor's principal value of largest size. A coupling is the size of eQVzz/h, for the isotope's tabulated quadrupole moment Q (Stone, IAEA, INDC(NDS)-0833, 2021).", "Spin–orbit coupling is left out, which can move the gradients at and beside Ir and In. In our tests it moved some heavy elements' by next to nothing, and Bi's in Bi₂Se₃ by over half."], "caution": "Some of these results are doubtful; see the notes after them.", "values": {"sites": {"Ba": {"Vzz_1e21_V_per_m2": -10.2, "asymmetry": 0.2, "isotope": "137Ba", "quadrupole_coupling_size_MHz": 58.2, "highest_NQR_line_MHz": 29.3}, "Ir": {"Vzz_1e21_V_per_m2": 16.6, "asymmetry": 0.35, "Vzz_axis": "at 84° to its shortest bond (to Ir)", "isotope": "191Ir", "quadrupole_coupling_size_MHz": 328, "highest_NQR_line_MHz": 167}, "In": {"Vzz_1e21_V_per_m2": 16.8, "asymmetry": 0.05, "isotope": "115In", "quadrupole_coupling_size_MHz": 313, "highest_NQR_line_MHz": 52.2}}}, "structure": {"cell": {"a": 13.327, "b": 4.493, "c": 5.924, "beta": 100.86}, "sites": [["Ba", "4i", 0.1212, 0, 0.3435], ["Ir", "4i", 0.2139, 0, 0.9225], ["In", "4i", 0.4107, 0, 0.1647]], "relaxed_in": "r²SCAN", "starting_structure": "a calculated one from the Alexandria database"}, "ground_state": {"method": "r²SCAN", "program": "dft", "energy_above_hull_meV_per_atom": 83, "magnetic_order": "none"}, "notes_on_the_results": {"notes": ["By Löwdin's projections in the DFT code, Ir's d orbitals hold 8.07 electrons, and dxy + dx²−y² − (dxz + dyz)/2 − dz² is −0.36, with z along the axis of Vzz. These counts move charge from anions to cations, so they compare only between sites with like neighbours, and to about 0.03 electron. A positive imbalance makes Vzz more positive, but uneven p orbitals, which aren't counted, often outweigh it.", "The gradient at Ir is less sure than the known error says.", "At Ba and In, a coarser mesh of k-points may change the gradient by up to a quarter, or by 0.04 × 10²¹ V/m² where it is small."]}, "run_times": {"this_property": ["r²SCAN single point with electric field gradients (6 atoms, 2,304 k-points): 84 s on 4 vCPUs (Intel Xeon).", "r²SCAN single point with electric field gradients on a coarser k-mesh as a check (6 atoms, 1,152 k-points): 1.7 min on 4 vCPUs (Intel Xeon).", "r²SCAN single point (6 atoms, 576 k-points): 37 s on 4 vCPUs (AMD EPYC).", "Together these used 15 vCPU-minutes."]}}